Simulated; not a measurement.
{"material": "amorphous Ga₀.₆Si₀.₄O₁.₇ on GaN", "family": "amorphous insulators on GaN and silicon carbide", "design": {"channel": "GaN", "host": "Ga", "guest": "Si", "share": 0.4, "nitrogen": 0}, "what": "one periodic stack of amorphous Ga₀.₆Si₀.₄O₁.₇ and GaN(0001), with two interfaces", "formula": "Ga148H18N120O89Si19", "method": "Quenched from the melt with the learned potential PET-MAD, and partly relaxed in r²SCAN with the channel's inner planes held. The barriers use this stack's line-up, HSE06 edges for the channel, and dielectric-dependent PBE0 edges for the vibrating glass. The channel is two mirrored halves, whose backs are capped with hydrogen and face each other across a gap.", "check_against_measurements": {"summary": "Barriers for holes were compared with 18 photoemission values from three groups, mostly of simple oxides on GaN. A change of insulator within one group's values was 0.63 eV off, against 1.03 eV for predicting no change, but among the metal oxides alone it was hardly better than predicting no change. Barriers for electrons failed the same check (1.6 eV off, no better than no change), and oxynitrides, the interface's own dipole and the other properties are unchecked.", "properties": {"barrier for holes": {"bar": "missed, with an error in a change of 0.63 eV, where 0.5 was allowed and predicting no change gives 1.03", "least_change_taken_as_resolved": "0.65 eV"}}, "failed": {"barrier for electrons": "an error in a change of 1.63 eV, against a bar of 0.50 and 1.60 for predicting no change"}}, "known_limit": "Against 12 measured cases on GaN and SiC, ten of this method's conduction edges were within about 0.8 eV, as often high as low. MgO's was about 3 eV too low, and that of an oxide of Al and Ti 1.5 eV too high. So a change in the barrier for electrons between insulators was no better than predicting none.", "caveats": ["By our own rule, a cell is partly crystallised if its cations' strongest Bragg peak is over half a perfect crystal's. Glassy ones have 0.15 to 0.4 of it, and some lie between.", "The hybrid's gaps of these glasses can miss those of real films by about 2 eV either way. Silica's is 9.9 eV against a measured 8.9 (Afanas'ev and Stesmans, 2000), and MgO's barriers on GaN are 2.3 eV for holes and 0.1 for electrons, against a measured 1.2 and 2.8 (Supardan and colleagues, 2019)."], "against_photoemission": "This very pair wasn't compared. In the check's Ga₂O₃ on GaN, the insulator's conduction edge over the channel's valence edge is 0.38 eV below one group's measured value, and the barrier for holes is within 0.1 eV of one group's measured value. This design may miss by another amount.", "quench_ps": 13.8, "partly_crystallised": false, "strongest_bragg_peak_of_the_cations": 0.179, "barriers_ev": {"electrons": 2.045, "holes": 1.187}, "r2scan_gap_at_one_k_point_ev": 1.142, "largest_force_left_ev_angstrom": 0.08, "structure_from_learned_potential": {"lattice_angstrom": [[9.567, 5.524, 0.0], [-9.567, 5.524, 0.0], [0.0, 0.0, 47.914]], "sites_fractional": [["Ga", 0.0034, 0.5004, 0.5876], ["Ga", 0.1677, 0.8327, 0.5872], ["Ga", 0.0098, 0.0036, 0.5849], ["Ga", 0.1719, 0.3364, 0.5865], ["Ga", 0.3418, 0.671, 0.5857], ["Ga", 0.3341, 0.1665, 0.5832], ["Ga", 0.5027, 0.4988, 0.585], ["Ga", 0.6744, 0.8355, 0.5833], ["Ga", 0.5048, 0.9993, 0.5833], ["Ga", 0.6649, 0.3323, 0.5834], ["Ga", 0.8394, 0.6694, 0.5885], ["Ga", 0.8412, 0.1747, 0.5872], ["N", 0.1704, 0.6673, 0.5737], ["N", 0.3354, 0.998, 0.5728], ["N", 0.1713, 0.1716, 0.5714], ["N", 0.3375, 0.5029, 0.5726], ["N", 0.5064, 0.8356, 0.5704], ["N", 0.5003, 0.3316, 0.5702], ["N", 0.6722, 0.6657, 0.5727], ["N", 0.842, 0.0074, 0.573], ["N", 0.671, 0.1676, 0.5719], ["N", 0.8353, 0.5004, 0.5738], ["N", 0.0036, 0.8324, 0.572], ["N", 0.0055, 0.3377, 0.5727], ["Ga", 0.167, 0.6667, 0.5323], ["Ga", 0.3328, 0.9989, 0.5314], ["Ga", 0.1668, 0.1677, 0.5311], ["Ga", 0.3336, 0.5002, 0.5318], ["Ga", 0.5004, 0.8331, 0.5305], ["Ga", 0.4999, 0.3332, 0.5304], ["Ga", 0.6679, 0.666, 0.5317], ["Ga", 0.8351, 0.002, 0.5318], ["Ga", 0.6678, 0.1668, 0.5312], ["Ga", 0.8344, 0.5011, 0.5322], ["Ga", 0.0002, 0.8326, 0.5317], ["Ga", 0.0008, 0.3342, 0.532], ["N", 0.0, 0.5, 0.518], ["N", 0.1667, 0.8333, 0.518], ["N", 0.0, 0.0, 0.518], ["N", 0.1667, 0.3333, 0.518], ["N", 0.3333, 0.6667, 0.518], ["N", 0.3333, 0.1667, 0.518], ["N", 0.5, 0.5, 0.518], ["N", 0.6667, 0.8333, 0.518], ["N", 0.5, 0.0, 0.518], ["N", 0.6667, 0.3333, 0.518], ["N", 0.8333, 0.6667, 0.518], ["N", 0.8333, 0.1667, 0.518], ["Ga", 0.0, 0.5, 0.4772], ["Ga", 0.1667, 0.8333, 0.4772], ["Ga", 0.0, 0.0, 0.4772], ["Ga", 0.1667, 0.3333, 0.4772], ["Ga", 0.3333, 0.6667, 0.4772], ["Ga", 0.3333, 0.1667, 0.4772], ["Ga", 0.5, 0.5, 0.4772], ["Ga", 0.6667, 0.8333, 0.4772], ["Ga", 0.5, 0.0, 0.4772], ["Ga", 0.6667, 0.3333, 0.4772], ["Ga", 0.8333, 0.6667, 0.4772], ["Ga", 0.8333, 0.1667, 0.4772], ["N", 0.1667, 0.6667, 0.4638], ["N", 0.3333, 1.0, 0.4638], ["N", 0.1667, 0.1667, 0.4638], ["N", 0.3333, 0.5, 0.4638], ["N", 0.5, 0.8333, 0.4638], ["N", 0.5, 0.3333, 0.4638], ["N", 0.6667, 0.6667, 0.4638], ["N", 0.8333, 1.0, 0.4638], ["N", 0.6667, 0.1667, 0.4638], ["N", 0.8333, 0.5, 0.4638], ["N", 0.0, 0.8333, 0.4638], ["N", 1.0, 0.3333, 0.4638], ["Ga", 0.1667, 0.6667, 0.423], ["Ga", 0.3333, 1.0, 0.423], ["Ga", 0.1667, 0.1667, 0.423], ["Ga", 0.3333, 0.5, 0.423], ["Ga", 0.5, 0.8333, 0.423], ["Ga", 0.5, 0.3333, 0.423], ["Ga", 0.6667, 0.6667, 0.423], ["Ga", 0.8333, 1.0, 0.423], ["Ga", 0.6667, 0.1667, 0.423], ["Ga", 0.8333, 0.5, 0.423], ["Ga", 0.0, 0.8333, 0.423], ["Ga", 1.0, 0.3333, 0.423], ["N", 0.0, 0.5, 0.4096], ["N", 0.1667, 0.8333, 0.4096], ["N", 0.0, 0.0, 0.4096], ["N", 0.1667, 0.3333, 0.4096], ["N", 0.3333, 0.6667, 0.4096], ["N", 0.3333, 0.1667, 0.4096], ["N", 0.5, 0.5, 0.4096], ["N", 0.6667, 0.8333, 0.4096], ["N", 0.5, 0.0, 0.4096], ["N", 0.6667, 0.3333, 0.4096], ["N", 0.8333, 0.6667, 0.4096], ["N", 0.8333, 0.1667, 0.4096], ["Ga", 0.0, 0.5, 0.3688], ["Ga", 0.1667, 0.8333, 0.3688], ["Ga", 0.0, 0.0, 0.3688], ["Ga", 0.1667, 0.3333, 0.3688], ["Ga", 0.3333, 0.6667, 0.3688], ["Ga", 0.3333, 0.1667, 0.3688], ["Ga", 0.5, 0.5, 0.3688], ["Ga", 0.6667, 0.8333, 0.3688], ["Ga", 0.5, 0.0, 0.3688], ["Ga", 0.6667, 0.3333, 0.3688], ["Ga", 0.8333, 0.6667, 0.3688], ["Ga", 0.8333, 0.1667, 0.3688], ["N", 0.1667, 0.6667, 0.3554], ["N", 0.3333, 1.0, 0.3554], ["N", 0.1667, 0.1667, 0.3554], ["N", 0.3333, 0.5, 0.3554], ["N", 0.5, 0.8333, 0.3554], ["N", 0.5, 0.3333, 0.3554], ["N", 0.6667, 0.6667, 0.3554], ["N", 0.8333, 1.0, 0.3554], ["N", 0.6667, 0.1667, 0.3554], ["N", 0.8333, 0.5, 0.3554], ["N", 0.0, 0.8333, 0.3554], ["N", 1.0, 0.3333, 0.3554], ["H", 0.3333, 1.0, 0.3341], ["H", 0.1667, 0.1667, 0.3341], ["H", 0.3333, 0.5, 0.3341], ["H", 0.5, 0.8333, 0.3341], ["H", 0.6667, 0.6667, 0.3341], ["H", 0.6667, 0.1667, 0.3341], ["H", 0.8333, 0.5, 0.3341], ["H", 0.0, 0.8333, 0.3341], ["H", 1.0, 0.3333, 0.3341], ["Ga", 0.9995, 0.5034, 0.0004], ["Ga", 0.1688, 0.8372, 0.0026], ["Ga", 0.0013, 0.0001, 0.0043], ["Ga", 0.165, 0.332, 0.0013], ["Ga", 0.3244, 0.6702, 0.0003], ["Ga", 0.3329, 0.1694, 0.9996], ["Ga", 0.5019, 0.4997, 0.999], ["Ga", 0.6614, 0.827, 0.0012], ["Ga", 0.5052, 0.0012, 0.9979], ["Ga", 0.6652, 0.3345, 0.9992], ["Ga", 0.8354, 0.6756, 0.0009], ["Ga", 0.836, 0.1655, 0.0017], ["N", 0.1628, 0.6684, 0.0152], ["N", 0.3398, 0.0032, 0.0121], ["N", 0.1678, 0.1684, 0.0153], ["N", 0.3335, 0.5037, 0.0112], ["N", 0.4962, 0.8334, 0.0134], ["N", 0.5004, 0.3347, 0.0135], ["N", 0.6641, 0.6634, 0.0141], ["N", 0.829, 0.995, 0.0141], ["N", 0.6686, 0.1673, 0.0124], ["N", 0.8312, 0.5035, 0.0122], ["N", 0.0034, 0.8357, 0.0157], ["N", 0.9983, 0.3355, 0.0137], ["Ga", 0.1663, 0.6666, 0.0551], ["Ga", 0.3351, 0.0011, 0.0537], ["Ga", 0.1679, 0.1674, 0.0551], ["Ga", 0.3341, 0.501, 0.0535], ["Ga", 0.4992, 0.8337, 0.054], ["Ga", 0.5002, 0.3337, 0.054], ["Ga", 0.6661, 0.6658, 0.0545], ["Ga", 0.8322, 0.999, 0.0549], ["Ga", 0.6663, 0.1665, 0.0538], ["Ga", 0.8329, 0.5004, 0.0536], ["Ga", 0.0003, 0.833, 0.0556], ["Ga", 1.0, 0.334, 0.0545], ["N", 0.0, 0.5, 0.0676], ["N", 0.1667, 0.8333, 0.0676], ["N", 0.0, 0.0, 0.0676], ["N", 0.1667, 0.3333, 0.0676], ["N", 0.3333, 0.6667, 0.0676], ["N", 0.3333, 0.1667, 0.0676], ["N", 0.5, 0.5, 0.0676], ["N", 0.6667, 0.8333, 0.0676], ["N", 0.5, 0.0, 0.0676], ["N", 0.6667, 0.3333, 0.0676], ["N", 0.8333, 0.6667, 0.0676], ["N", 0.8333, 0.1667, 0.0676], ["Ga", 0.0, 0.5, 0.1084], ["Ga", 0.1667, 0.8333, 0.1084], ["Ga", 0.0, 0.0, 0.1084], ["Ga", 0.1667, 0.3333, 0.1084], ["Ga", 0.3333, 0.6667, 0.1084], ["Ga", 0.3333, 0.1667, 0.1084], ["Ga", 0.5, 0.5, 0.1084], ["Ga", 0.6667, 0.8333, 0.1084], ["Ga", 0.5, 0.0, 0.1084], ["Ga", 0.6667, 0.3333, 0.1084], ["Ga", 0.8333, 0.6667, 0.1084], ["Ga", 0.8333, 0.1667, 0.1084], ["N", 0.1667, 0.6667, 0.1218], ["N", 0.3333, 1.0, 0.1218], ["N", 0.1667, 0.1667, 0.1218], ["N", 0.3333, 0.5, 0.1218], ["N", 0.5, 0.8333, 0.1218], ["N", 0.5, 0.3333, 0.1218], ["N", 0.6667, 0.6667, 0.1218], ["N", 0.8333, 1.0, 0.1218], ["N", 0.6667, 0.1667, 0.1218], ["N", 0.8333, 0.5, 0.1218], ["N", 0.0, 0.8333, 0.1218], ["N", 1.0, 0.3333, 0.1218], ["Ga", 0.1667, 0.6667, 0.1626], ["Ga", 0.3333, 1.0, 0.1626], ["Ga", 0.1667, 0.1667, 0.1626], ["Ga", 0.3333, 0.5, 0.1626], ["Ga", 0.5, 0.8333, 0.1626], ["Ga", 0.5, 0.3333, 0.1626], ["Ga", 0.6667, 0.6667, 0.1626], ["Ga", 0.8333, 1.0, 0.1626], ["Ga", 0.6667, 0.1667, 0.1626], ["Ga", 0.8333, 0.5, 0.1626], ["Ga", 0.0, 0.8333, 0.1626], ["Ga", 1.0, 0.3333, 0.1626], ["N", 0.0, 0.5, 0.176], ["N", 0.1667, 0.8333, 0.176], ["N", 0.0, 0.0, 0.176], ["N", 0.1667, 0.3333, 0.176], ["N", 0.3333, 0.6667, 0.176], ["N", 0.3333, 0.1667, 0.176], ["N", 0.5, 0.5, 0.176], ["N", 0.6667, 0.8333, 0.176], ["N", 0.5, 0.0, 0.176], ["N", 0.6667, 0.3333, 0.176], ["N", 0.8333, 0.6667, 0.176], ["N", 0.8333, 0.1667, 0.176], ["Ga", 0.0, 0.5, 0.2168], ["Ga", 0.1667, 0.8333, 0.2168], ["Ga", 0.0, 0.0, 0.2168], ["Ga", 0.1667, 0.3333, 0.2168], ["Ga", 0.3333, 0.6667, 0.2168], ["Ga", 0.3333, 0.1667, 0.2168], ["Ga", 0.5, 0.5, 0.2168], ["Ga", 0.6667, 0.8333, 0.2168], ["Ga", 0.5, 0.0, 0.2168], ["Ga", 0.6667, 0.3333, 0.2168], ["Ga", 0.8333, 0.6667, 0.2168], ["Ga", 0.8333, 0.1667, 0.2168], ["N", 0.1667, 0.6667, 0.2302], ["N", 0.3333, 1.0, 0.2302], ["N", 0.1667, 0.1667, 0.2302], ["N", 0.3333, 0.5, 0.2302], ["N", 0.5, 0.8333, 0.2302], ["N", 0.5, 0.3333, 0.2302], ["N", 0.6667, 0.6667, 0.2302], ["N", 0.8333, 1.0, 0.2302], ["N", 0.6667, 0.1667, 0.2302], ["N", 0.8333, 0.5, 0.2302], ["N", 0.0, 0.8333, 0.2302], ["N", 1.0, 0.3333, 0.2302], ["H", 0.3333, 1.0, 0.2515], ["H", 0.1667, 0.1667, 0.2515], ["H", 0.3333, 0.5, 0.2515], ["H", 0.5, 0.8333, 0.2515], ["H", 0.6667, 0.6667, 0.2515], ["H", 0.6667, 0.1667, 0.2515], ["H", 0.8333, 0.5, 0.2515], ["H", 0.0, 0.8333, 0.2515], ["H", 1.0, 0.3333, 0.2515], ["Si", 0.9994, 0.8489, 0.9483], ["Ga", 0.9121, 0.8534, 0.6431], ["O", 0.7864, 0.6429, 0.7719], ["O", 0.8645, 0.3894, 0.719], ["O", 0.1552, 0.1823, 0.6672], ["O", 0.2357, 0.6943, 0.6686], ["Ga", 0.0175, 0.0401, 0.688], ["Ga", 0.8612, 0.9436, 0.7399], ["O", 0.9726, 0.2972, 0.8274], ["O", 0.6026, 0.7776, 0.9645], ["O", 0.613, 0.2392, 0.854], ["O", 0.4853, 0.6931, 0.9181], ["O", 0.0062, 0.5177, 0.6264], ["O", 0.1608, 0.3373, 0.6239], ["Ga", 0.9858, 0.7156, 0.7726], ["O", 0.1909, 0.7773, 0.8508], ["Ga", 0.9197, 0.3804, 0.6548], ["Si", 0.1165, 0.6767, 0.9456], ["O", 0.8594, 0.1336, 0.9627], ["O", 0.7708, 0.4665, 0.9166], ["O", 0.5858, 0.6295, 0.6704], ["Ga", 0.4082, 0.3175, 0.9399], ["Ga", 0.2862, 0.7574, 0.7405], ["O", 0.7383, 0.2711, 0.67], ["O", 0.1348, 0.8311, 0.9632], ["O", 0.564, 0.6032, 0.7498], ["O", 0.5494, 0.7207, 0.805], ["O", 0.7413, 0.6849, 0.912], ["O", 0.1338, 0.2944, 0.9641], ["O", 0.0357, 0.8255, 0.8058], ["O", 0.1328, 0.5958, 0.7204], ["O", 0.2, 0.3019, 0.8302], ["O", 0.3796, 0.4029, 0.719], ["O", 0.1826, 0.8405, 0.7554], ["Ga", 0.0883, 0.6419, 0.8801], ["O", 0.3805, 0.7703, 0.8788], ["Ga", 0.659, 0.166, 0.6389], ["O", 0.5373, 0.9913, 0.6234], ["O", 0.0627, 0.372, 0.6727], ["O", 0.9872, 0.8916, 0.7518], ["Ga", 0.7448, 0.6207, 0.7316], ["O", 0.9568, 0.0905, 0.7181], ["Ga", 0.6231, 0.6601, 0.9396], ["O", 0.8688, 0.6897, 0.6266], ["Si", 0.4015, 0.5259, 0.7392], ["O", 0.6954, 0.9576, 0.911], ["O", 0.5516, 0.1818, 0.7222], ["O", 0.0603, 0.9056, 0.6711], ["Ga", 0.4922, 0.4621, 0.6877], ["O", 0.2924, 0.7166, 0.9628], ["O", 0.0511, 0.5079, 0.8538], ["O", 0.1378, 0.1225, 0.876], ["O", 0.178, 0.8419, 0.6265], ["O", 0.3897, 0.7146, 0.6225], ["Si", 0.9702, 0.5499, 0.7123], ["O", 0.0405, 0.5971, 0.788], ["O", 0.373, 0.2943, 0.8654], ["Ga", 0.3591, 0.6136, 0.7935], ["Ga", 0.1056, 0.6322, 0.8221], ["Ga", 0.6701, 0.7083, 0.7798], ["O", 0.9738, 0.0253, 0.8125], ["O", 0.7313, 0.8965, 0.7687], ["Ga", 0.3858, 0.0768, 0.7076], ["O", 0.3253, 0.1728, 0.9625], ["O", 0.2344, 0.5525, 0.8224], ["Si", 0.1575, 0.9743, 0.7499], ["Si", 0.3537, 0.8818, 0.8603], ["O", 0.0004, 0.1387, 0.9186], ["Ga", 0.0787, 0.6807, 0.6484], ["Ga", 0.4721, 0.1937, 0.8775], ["Si", 0.5352, 0.8399, 0.6334], ["O", 0.3665, 0.0037, 0.8809], ["O", 0.3965, 0.7849, 0.7743], ["Ga", 0.5812, 0.8972, 0.7879], ["O", 0.7242, 0.2175, 0.9167], ["Si", 0.0136, 0.1519, 0.9517], ["O", 0.6093, 0.2895, 0.6219], ["Ga", 0.2353, 0.5535, 0.6914], ["Si", 0.6698, 0.3157, 0.9285], ["Si", 0.0212, 0.0322, 0.8979], ["Si", 0.1252, 0.402, 0.8412], ["Ga", 0.6308, 0.1027, 0.8385], ["O", 0.361, 0.0208, 0.6691], ["O", 0.8408, 0.9339, 0.6668], ["O", 0.478, 0.3111, 0.6679], ["O", 0.6725, 0.8437, 0.6216], ["Si", 0.847, 0.6259, 0.9077], ["O", 0.9304, 0.6559, 0.8794], ["O", 0.4431, 0.553, 0.8731], ["O", 0.0199, 0.0131, 0.9648], ["O", 0.5452, 0.8653, 0.6675], ["Si", 0.0986, 0.9908, 0.8055], ["O", 0.5432, 0.9859, 0.9585], ["Ga", 0.3789, 0.8654, 0.6778], ["O", 0.1699, 0.6698, 0.9147], ["O", 0.3816, 0.8985, 0.7151], ["Si", 0.4807, 0.7055, 0.8834], ["O", 0.3068, 0.4836, 0.7671], ["O", 0.7014, 0.0681, 0.8053], ["O", 0.8494, 0.7615, 0.9664], ["O", 0.2205, 0.067, 0.8302], ["O", 0.8831, 0.94, 0.8803], ["O", 0.3399, 0.1689, 0.623], ["O", 0.6239, 0.803, 0.8675], ["O", 0.3225, 0.3711, 0.9155], ["Si", 0.1733, 0.3308, 0.657], ["O", 0.5137, 0.2691, 0.9146], ["Si", 0.2233, 0.1915, 0.8472], ["Ga", 0.4639, 0.8008, 0.9452], ["O", 0.9317, 0.6496, 0.7307], ["Ga", 0.8821, 0.1154, 0.82], ["O", 0.4623, 0.9383, 0.8347], ["O", 0.1957, 0.0688, 0.7781], ["O", 0.2254, 0.0588, 0.7218], ["O", 0.0508, 0.9349, 0.9187], ["O", 0.3117, 0.4618, 0.671], ["Ga", 0.2074, 0.0155, 0.6459], ["Ga", 0.6809, 0.7975, 0.6836], ["Ga", 0.6897, 0.3254, 0.7049], ["O", 0.9601, 0.5631, 0.6775], ["O", 0.4938, 0.4514, 0.6215], ["O", 0.5246, 0.4917, 0.9596], ["O", 0.045, 0.0019, 0.622], ["O", 0.372, 0.6391, 0.7211], ["O", 0.834, 0.2215, 0.6245], ["O", 0.6536, 0.3088, 0.9618], ["O", 0.1784, 0.3941, 0.8742], ["Ga", 0.7102, 0.0792, 0.9372], ["O", 0.6595, 0.4771, 0.707], ["O", 0.7692, 0.0717, 0.8569], ["Si", 0.4811, 0.3135, 0.6348], ["Si", 0.3231, 0.4014, 0.8832], ["Si", 0.7437, 0.9502, 0.8793], ["O", 0.7585, 0.7883, 0.7172], ["O", 0.0247, 0.5361, 0.9633], ["O", 0.9694, 0.6947, 0.9326]]}, "structure_after_r2scan": {"lattice_angstrom": [[9.567, 5.524, 0.0], [-9.567, 5.524, 0.0], [0.0, 0.0, 47.914]], "sites_fractional": [["Ga", 0.0012, 0.4992, 0.5876], ["Ga", 0.1653, 0.8305, 0.587], ["Ga", 0.0073, 0.0018, 0.5851], ["Ga", 0.1694, 0.3345, 0.5869], ["Ga", 0.3399, 0.6698, 0.5856], ["Ga", 0.3319, 0.1648, 0.5833], ["Ga", 0.5003, 0.497, 0.5851], ["Ga", 0.6724, 0.8346, 0.5834], ["Ga", 0.5031, 0.9981, 0.5833], ["Ga", 0.6626, 0.3308, 0.5836], ["Ga", 0.8368, 0.6685, 0.5881], ["Ga", 0.8391, 0.1739, 0.5872], ["N", 0.1687, 0.6659, 0.5735], ["N", 0.3337, 0.9965, 0.5728], ["N", 0.1693, 0.17, 0.5715], ["N", 0.335, 0.5011, 0.5727], ["N", 0.5048, 0.8349, 0.5703], ["N", 0.4984, 0.3301, 0.5701], ["N", 0.6692, 0.6645, 0.5726], ["N", 0.8401, 0.0065, 0.573], ["N", 0.669, 0.1666, 0.5718], ["N", 0.8332, 0.499, 0.5737], ["N", 0.0021, 0.8314, 0.5717], ["N", 0.0039, 0.3368, 0.5728], ["Ga", 0.1667, 0.6665, 0.5323], ["Ga", 0.3326, 0.9988, 0.5315], ["Ga", 0.1666, 0.1676, 0.5312], ["Ga", 0.3332, 0.4998, 0.5319], ["Ga", 0.5003, 0.8331, 0.5305], ["Ga", 0.4998, 0.3331, 0.5305], ["Ga", 0.6675, 0.6658, 0.5318], ["Ga", 0.8349, 0.002, 0.5319], ["Ga", 0.6676, 0.1667, 0.5313], ["Ga", 0.834, 0.5009, 0.5323], ["Ga", 0.0, 0.8326, 0.5317], ["Ga", 0.0007, 0.3341, 0.5321], ["N", 0.0, 0.5, 0.518], ["N", 0.1667, 0.8333, 0.518], ["N", 0.0, 0.0, 0.518], ["N", 0.1667, 0.3333, 0.518], ["N", 0.3333, 0.6667, 0.518], ["N", 0.3333, 0.1667, 0.518], ["N", 0.5, 0.5, 0.518], ["N", 0.6667, 0.8333, 0.518], ["N", 0.5, 0.0, 0.518], ["N", 0.6667, 0.3333, 0.518], ["N", 0.8333, 0.6667, 0.518], ["N", 0.8333, 0.1667, 0.518], ["Ga", 0.0, 0.5, 0.4772], ["Ga", 0.1667, 0.8333, 0.4772], ["Ga", 0.0, 0.0, 0.4772], ["Ga", 0.1667, 0.3333, 0.4772], ["Ga", 0.3333, 0.6667, 0.4772], ["Ga", 0.3333, 0.1667, 0.4772], ["Ga", 0.5, 0.5, 0.4772], ["Ga", 0.6667, 0.8333, 0.4772], ["Ga", 0.5, 0.0, 0.4772], ["Ga", 0.6667, 0.3333, 0.4772], ["Ga", 0.8333, 0.6667, 0.4772], ["Ga", 0.8333, 0.1667, 0.4772], ["N", 0.1667, 0.6667, 0.4638], ["N", 0.3333, 1.0, 0.4638], ["N", 0.1667, 0.1667, 0.4638], ["N", 0.3333, 0.5, 0.4638], ["N", 0.5, 0.8333, 0.4638], ["N", 0.5, 0.3333, 0.4638], ["N", 0.6667, 0.6667, 0.4638], ["N", 0.8333, 1.0, 0.4638], ["N", 0.6667, 0.1667, 0.4638], ["N", 0.8333, 0.5, 0.4638], ["N", 0.0, 0.8333, 0.4638], ["N", 1.0, 0.3333, 0.4638], ["Ga", 0.1667, 0.6667, 0.423], ["Ga", 0.3333, 1.0, 0.423], ["Ga", 0.1667, 0.1667, 0.423], ["Ga", 0.3333, 0.5, 0.423], ["Ga", 0.5, 0.8333, 0.423], ["Ga", 0.5, 0.3333, 0.423], ["Ga", 0.6667, 0.6667, 0.423], ["Ga", 0.8333, 1.0, 0.423], ["Ga", 0.6667, 0.1667, 0.423], ["Ga", 0.8333, 0.5, 0.423], ["Ga", 0.0, 0.8333, 0.423], ["Ga", 1.0, 0.3333, 0.423], ["N", 0.0, 0.5, 0.4096], ["N", 0.1667, 0.8333, 0.4096], ["N", 0.0, 0.0, 0.4096], ["N", 0.1667, 0.3333, 0.4096], ["N", 0.3333, 0.6667, 0.4096], ["N", 0.3333, 0.1667, 0.4096], ["N", 0.5, 0.5, 0.4096], ["N", 0.6667, 0.8333, 0.4096], ["N", 0.5, 0.0, 0.4096], ["N", 0.6667, 0.3333, 0.4096], ["N", 0.8333, 0.6667, 0.4096], ["N", 0.8333, 0.1667, 0.4096], ["Ga", 0.0, 0.5, 0.3688], ["Ga", 0.1667, 0.8333, 0.3688], ["Ga", 0.0, 0.0, 0.3688], ["Ga", 0.1667, 0.3333, 0.3688], ["Ga", 0.3333, 0.6667, 0.3688], ["Ga", 0.3333, 0.1667, 0.3688], ["Ga", 0.5, 0.5, 0.3688], ["Ga", 0.6667, 0.8333, 0.3688], ["Ga", 0.5, 0.0, 0.3688], ["Ga", 0.6667, 0.3333, 0.3688], ["Ga", 0.8333, 0.6667, 0.3688], ["Ga", 0.8333, 0.1667, 0.3688], ["N", 0.1667, 0.6667, 0.3554], ["N", 0.3333, 1.0, 0.3554], ["N", 0.1667, 0.1667, 0.3554], ["N", 0.3333, 0.5, 0.3554], ["N", 0.5, 0.8333, 0.3554], ["N", 0.5, 0.3333, 0.3554], ["N", 0.6667, 0.6667, 0.3554], ["N", 0.8333, 1.0, 0.3554], ["N", 0.6667, 0.1667, 0.3554], ["N", 0.8333, 0.5, 0.3554], ["N", 0.0, 0.8333, 0.3554], ["N", 1.0, 0.3333, 0.3554], ["H", 0.3333, 1.0, 0.3341], ["H", 0.1667, 0.1667, 0.3341], ["H", 0.3333, 0.5, 0.3341], ["H", 0.5, 0.8333, 0.3341], ["H", 0.6667, 0.6667, 0.3341], ["H", 0.6667, 0.1667, 0.3341], ["H", 0.8333, 0.5, 0.3341], ["H", 0.0, 0.8333, 0.3341], ["H", 1.0, 0.3333, 0.3341], ["Ga", 0.9995, 0.5029, 0.0002], ["Ga", 0.1685, 0.8361, 0.0022], ["Ga", 0.0016, 0.9996, 0.0039], ["Ga", 0.1647, 0.3312, 0.0007], ["Ga", 0.3244, 0.67, 0.9997], ["Ga", 0.3332, 0.1688, 0.9993], ["Ga", 0.5013, 0.4992, 0.9987], ["Ga", 0.6612, 0.827, 0.0008], ["Ga", 0.5044, 0.0003, 0.9975], ["Ga", 0.6664, 0.3361, 0.9981], ["Ga", 0.8343, 0.6747, 0.0008], ["Ga", 0.8363, 0.1651, 0.0012], ["N", 0.163, 0.6681, 0.0151], ["N", 0.339, 0.0022, 0.012], ["N", 0.168, 0.1677, 0.0151], ["N", 0.3328, 0.5032, 0.011], ["N", 0.4962, 0.8332, 0.0133], ["N", 0.5013, 0.3348, 0.0131], ["N", 0.6635, 0.6634, 0.014], ["N", 0.8295, 0.995, 0.0139], ["N", 0.6689, 0.1681, 0.0116], ["N", 0.8317, 0.5037, 0.0122], ["N", 0.0034, 0.8353, 0.0155], ["N", 0.9984, 0.3349, 0.0135], ["Ga", 0.1663, 0.6667, 0.0549], ["Ga", 0.335, 0.0009, 0.0535], ["Ga", 0.1679, 0.1674, 0.0549], ["Ga", 0.3339, 0.5009, 0.0533], ["Ga", 0.4991, 0.8337, 0.0539], ["Ga", 0.5004, 0.3338, 0.0537], ["Ga", 0.6659, 0.6657, 0.0543], ["Ga", 0.8322, 0.9989, 0.0547], ["Ga", 0.6662, 0.1668, 0.0534], ["Ga", 0.8328, 0.5003, 0.0535], ["Ga", 0.0003, 0.833, 0.0554], ["Ga", 1.0, 0.3339, 0.0543], ["N", 0.0, 0.5, 0.0676], ["N", 0.1667, 0.8333, 0.0676], ["N", 0.0, 0.0, 0.0676], ["N", 0.1667, 0.3333, 0.0676], ["N", 0.3333, 0.6667, 0.0676], ["N", 0.3333, 0.1667, 0.0676], ["N", 0.5, 0.5, 0.0676], ["N", 0.6667, 0.8333, 0.0676], ["N", 0.5, 0.0, 0.0676], ["N", 0.6667, 0.3333, 0.0676], ["N", 0.8333, 0.6667, 0.0676], ["N", 0.8333, 0.1667, 0.0676], ["Ga", 0.0, 0.5, 0.1084], ["Ga", 0.1667, 0.8333, 0.1084], ["Ga", 0.0, 0.0, 0.1084], ["Ga", 0.1667, 0.3333, 0.1084], ["Ga", 0.3333, 0.6667, 0.1084], ["Ga", 0.3333, 0.1667, 0.1084], ["Ga", 0.5, 0.5, 0.1084], ["Ga", 0.6667, 0.8333, 0.1084], ["Ga", 0.5, 0.0, 0.1084], ["Ga", 0.6667, 0.3333, 0.1084], ["Ga", 0.8333, 0.6667, 0.1084], ["Ga", 0.8333, 0.1667, 0.1084], ["N", 0.1667, 0.6667, 0.1218], ["N", 0.3333, 1.0, 0.1218], ["N", 0.1667, 0.1667, 0.1218], ["N", 0.3333, 0.5, 0.1218], ["N", 0.5, 0.8333, 0.1218], ["N", 0.5, 0.3333, 0.1218], ["N", 0.6667, 0.6667, 0.1218], ["N", 0.8333, 1.0, 0.1218], ["N", 0.6667, 0.1667, 0.1218], ["N", 0.8333, 0.5, 0.1218], ["N", 0.0, 0.8333, 0.1218], ["N", 1.0, 0.3333, 0.1218], ["Ga", 0.1667, 0.6667, 0.1626], ["Ga", 0.3333, 1.0, 0.1626], ["Ga", 0.1667, 0.1667, 0.1626], ["Ga", 0.3333, 0.5, 0.1626], ["Ga", 0.5, 0.8333, 0.1626], ["Ga", 0.5, 0.3333, 0.1626], ["Ga", 0.6667, 0.6667, 0.1626], ["Ga", 0.8333, 1.0, 0.1626], ["Ga", 0.6667, 0.1667, 0.1626], ["Ga", 0.8333, 0.5, 0.1626], ["Ga", 0.0, 0.8333, 0.1626], ["Ga", 1.0, 0.3333, 0.1626], ["N", 0.0, 0.5, 0.176], ["N", 0.1667, 0.8333, 0.176], ["N", 0.0, 0.0, 0.176], ["N", 0.1667, 0.3333, 0.176], ["N", 0.3333, 0.6667, 0.176], ["N", 0.3333, 0.1667, 0.176], ["N", 0.5, 0.5, 0.176], ["N", 0.6667, 0.8333, 0.176], ["N", 0.5, 0.0, 0.176], ["N", 0.6667, 0.3333, 0.176], ["N", 0.8333, 0.6667, 0.176], ["N", 0.8333, 0.1667, 0.176], ["Ga", 0.0, 0.5, 0.2168], ["Ga", 0.1667, 0.8333, 0.2168], ["Ga", 0.0, 0.0, 0.2168], ["Ga", 0.1667, 0.3333, 0.2168], ["Ga", 0.3333, 0.6667, 0.2168], ["Ga", 0.3333, 0.1667, 0.2168], ["Ga", 0.5, 0.5, 0.2168], ["Ga", 0.6667, 0.8333, 0.2168], ["Ga", 0.5, 0.0, 0.2168], ["Ga", 0.6667, 0.3333, 0.2168], ["Ga", 0.8333, 0.6667, 0.2168], ["Ga", 0.8333, 0.1667, 0.2168], ["N", 0.1667, 0.6667, 0.2302], ["N", 0.3333, 1.0, 0.2302], ["N", 0.1667, 0.1667, 0.2302], ["N", 0.3333, 0.5, 0.2302], ["N", 0.5, 0.8333, 0.2302], ["N", 0.5, 0.3333, 0.2302], ["N", 0.6667, 0.6667, 0.2302], ["N", 0.8333, 1.0, 0.2302], ["N", 0.6667, 0.1667, 0.2302], ["N", 0.8333, 0.5, 0.2302], ["N", 0.0, 0.8333, 0.2302], ["N", 1.0, 0.3333, 0.2302], ["H", 0.3333, 1.0, 0.2515], ["H", 0.1667, 0.1667, 0.2515], ["H", 0.3333, 0.5, 0.2515], ["H", 0.5, 0.8333, 0.2515], ["H", 0.6667, 0.6667, 0.2515], ["H", 0.6667, 0.1667, 0.2515], ["H", 0.8333, 0.5, 0.2515], ["H", 0.0, 0.8333, 0.2515], ["H", 1.0, 0.3333, 0.2515], ["Si", 0.9948, 0.8423, 0.9482], ["Ga", 0.9038, 0.8471, 0.6434], ["O", 0.7788, 0.6324, 0.7726], ["O", 0.8563, 0.382, 0.7191], ["O", 0.1457, 0.1724, 0.6677], ["O", 0.2317, 0.6856, 0.6684], ["Ga", 0.0148, 0.0289, 0.6895], ["Ga", 0.8509, 0.9328, 0.7411], ["O", 0.9678, 0.2932, 0.8279], ["O", 0.6027, 0.7801, 0.964], ["O", 0.6113, 0.2378, 0.8528], ["O", 0.4819, 0.6903, 0.918], ["O", 0.0025, 0.5149, 0.6264], ["O", 0.1527, 0.3263, 0.6242], ["Ga", 0.978, 0.7084, 0.7728], ["O", 0.1914, 0.7761, 0.8495], ["Ga", 0.914, 0.3775, 0.6549], ["Si", 0.1136, 0.6722, 0.9453], ["O", 0.859, 0.131, 0.9623], ["O", 0.7728, 0.4618, 0.9103], ["O", 0.5776, 0.6233, 0.6701], ["Ga", 0.4113, 0.3175, 0.9396], ["Ga", 0.2808, 0.7489, 0.7408], ["O", 0.7322, 0.268, 0.6699], ["O", 0.1305, 0.8257, 0.9629], ["O", 0.5538, 0.5896, 0.7508], ["O", 0.5393, 0.7075, 0.8059], ["O", 0.7383, 0.6805, 0.9121], ["O", 0.1334, 0.2897, 0.9638], ["O", 0.0352, 0.8229, 0.8056], ["O", 0.1255, 0.5889, 0.7202], ["O", 0.1951, 0.2981, 0.8305], ["O", 0.3707, 0.3931, 0.719], ["O", 0.1757, 0.8311, 0.7548], ["Ga", 0.0883, 0.6456, 0.8795], ["O", 0.3771, 0.7666, 0.878], ["Ga", 0.6534, 0.1625, 0.6392], ["O", 0.5353, 0.9884, 0.6232], ["O", 0.055, 0.3648, 0.6727], ["O", 0.9788, 0.8813, 0.7522], ["Ga", 0.7348, 0.6095, 0.7325], ["O", 0.9499, 0.0784, 0.719], ["Ga", 0.6213, 0.6606, 0.9395], ["O", 0.8591, 0.6854, 0.626], ["Si", 0.3919, 0.5144, 0.7397], ["O", 0.6888, 0.9541, 0.9109], ["O", 0.5406, 0.1751, 0.7214], ["O", 0.0533, 0.8944, 0.6707], ["Ga", 0.4838, 0.4557, 0.6877], ["O", 0.2921, 0.7156, 0.9624], ["O", 0.0465, 0.5062, 0.8543], ["O", 0.1333, 0.1118, 0.8753], ["O", 0.1726, 0.8351, 0.6262], ["O", 0.3891, 0.7128, 0.6222], ["Si", 0.9626, 0.5425, 0.7126], ["O", 0.0321, 0.589, 0.7881], ["O", 0.3688, 0.2906, 0.8655], ["Ga", 0.3506, 0.6037, 0.7935], ["Ga", 0.1, 0.6266, 0.822], ["Ga", 0.6598, 0.6941, 0.7808], ["O", 0.9737, 0.024, 0.8117], ["O", 0.7212, 0.8823, 0.7699], ["Ga", 0.3747, 0.0655, 0.7074], ["O", 0.3303, 0.1721, 0.9622], ["O", 0.227, 0.5462, 0.8225], ["Si", 0.1487, 0.9632, 0.7495], ["Si", 0.3537, 0.8796, 0.8592], ["O", 0.0001, 0.1336, 0.9183], ["Ga", 0.0761, 0.676, 0.649], ["Ga", 0.4723, 0.1938, 0.8768], ["Si", 0.5333, 0.8376, 0.6337], ["O", 0.3689, 0.0033, 0.8796], ["O", 0.3908, 0.7759, 0.7747], ["Ga", 0.5744, 0.8859, 0.7899], ["O", 0.728, 0.2189, 0.9172], ["Si", 0.0124, 0.1479, 0.9513], ["O", 0.6017, 0.2836, 0.6216], ["Ga", 0.2271, 0.5441, 0.6918], ["Si", 0.6755, 0.3218, 0.9269], ["Si", 0.0172, 0.0248, 0.8976], ["Si", 0.1201, 0.3984, 0.8418], ["Ga", 0.6305, 0.1008, 0.838], ["O", 0.353, 0.0107, 0.6688], ["O", 0.8354, 0.9257, 0.6681], ["O", 0.4698, 0.3044, 0.6679], ["O", 0.6711, 0.8431, 0.6216], ["Si", 0.8473, 0.6265, 0.9064], ["O", 0.9391, 0.6743, 0.8791], ["O", 0.4389, 0.5495, 0.8728], ["O", 0.019, 0.0089, 0.9644], ["O", 0.5416, 0.8615, 0.6677], ["Si", 0.0981, 0.9882, 0.8051], ["O", 0.5415, 0.9866, 0.9582], ["Ga", 0.3736, 0.8568, 0.678], ["O", 0.168, 0.6702, 0.9144], ["O", 0.3742, 0.8899, 0.7151], ["Si", 0.4769, 0.7021, 0.8831], ["O", 0.2952, 0.4726, 0.7673], ["O", 0.7001, 0.0623, 0.8052], ["O", 0.8455, 0.7581, 0.9662], ["O", 0.2227, 0.0685, 0.8291], ["O", 0.8774, 0.9346, 0.8805], ["O", 0.3332, 0.1621, 0.6229], ["O", 0.6205, 0.7998, 0.8674], ["O", 0.3207, 0.3669, 0.9155], ["Si", 0.1645, 0.3211, 0.6574], ["O", 0.516, 0.2693, 0.9141], ["Si", 0.2202, 0.1876, 0.847], ["Ga", 0.4628, 0.8013, 0.9446], ["O", 0.9228, 0.6415, 0.7306], ["Ga", 0.8811, 0.1126, 0.8197], ["O", 0.4632, 0.9343, 0.8337], ["O", 0.1924, 0.0626, 0.7771], ["O", 0.2099, 0.0434, 0.7204], ["O", 0.0441, 0.9253, 0.9184], ["O", 0.3038, 0.4532, 0.6709], ["Ga", 0.2006, 0.0064, 0.6457], ["Ga", 0.6748, 0.7889, 0.6845], ["Ga", 0.6817, 0.3191, 0.7049], ["O", 0.9543, 0.5563, 0.6775], ["O", 0.4847, 0.4435, 0.6212], ["O", 0.5206, 0.4927, 0.9593], ["O", 0.0384, 0.9942, 0.622], ["O", 0.3648, 0.6292, 0.7214], ["O", 0.8281, 0.2208, 0.6243], ["O", 0.6673, 0.3345, 0.9602], ["O", 0.1739, 0.389, 0.8746], ["Ga", 0.709, 0.0778, 0.9371], ["O", 0.6517, 0.4708, 0.7068], ["O", 0.766, 0.0685, 0.8571], ["Si", 0.4736, 0.3072, 0.6349], ["Si", 0.3199, 0.3981, 0.8833], ["Si", 0.7394, 0.9471, 0.8793], ["O", 0.7483, 0.7774, 0.7182], ["O", 0.0254, 0.5312, 0.963], ["O", 0.9616, 0.6845, 0.9331]]}, "definitions": "The barrier for holes is the channel's valence edge less the insulator's, and that for electrons is the insulator's conduction edge less the channel's. By our own rule, the glass's valence edge passes over one filled level for every 20 anions, which in oxides usually puts it 0.2 to 0.7 eV under the highest, and with nitrogen can put it further. Its conduction edge passes over up to as many empty levels that are spread over fewer than ten atoms.", "run_times": ["r²SCAN and HSE06 on the channel's crystal (4 atoms): 11 s on 16 vCPUs (Intel Xeon).", "melt, quench and vibrations of the glass with PET-MAD, 6 runs (116 atoms): 2,761 to 3,453 s each on 4 vCPUs (AMD EPYC).", "r²SCAN relaxation of the glass in the DFT code, 6 runs (116 atoms): 217 to 787 s each on 16 vCPUs (AMD EPYC, Intel Xeon).", "levels of the glass in the DFT code, once with HSE06 and twice with dielectric-dependent PBE0, 6 runs (116 atoms): 516 to 884 s each on 16 vCPUs (AMD EPYC, Intel Xeon).", "melt and quench of the insulator on the channel with PET-MAD, 10 runs (304 atoms): 851 to 1,774 s each on 16 vCPUs (AMD EPYC, Intel Xeon).", "r²SCAN relaxation of the stack in the DFT code, 10 runs (394 atoms): 406 to 622 s each on 16 vCPUs (AMD EPYC, Intel Xeon)."]}